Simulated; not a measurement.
{"formula": "Fe3TiO6", "space_group": "P1", "property": "lattice thermal conductivity", "of": {"temperature_K": 600}, "method": {"name": "the phonons' Boltzmann equation with three-phonon, four-phonon and isotope scattering but none by spins, and wave-like tunnelling between branches, on forces from r²SCAN+U", "program": "The DFT code, phono3py 4.13 and FourPhonon 1.3, with our own scripts for the force constants", "known_error": "Our test against measurement left out runs that failed such a check."}, "notes": ["The crystal is taken as perfectly ordered, and any mixing of its elements on one kind of site, as in a solid solution, would usually lower the conductivity, and greatly if their masses differ widely.", "The forces are those of the ferrimagnetic state that was calculated, at 0 K. Heat that the spins carry is left out, and so is their scattering of phonons. That scattering would lower the lattice's part, above all where the spins are disordered. In our test at 300 K, MnF₂, MnO and MnTe, and NiO and Fe₂O₃ with a U, came out at 0.7 to 1.4 times their measured conductivities, but Cr₂O₃ at 3.4 times.", "An element's sites are numbered in the order in which the structure lists them.", "Wavevectors q are in the reciprocal axes of the conventional cell.", "The remaining notes are on the crystal's structure and ground state.", "In our tests on oxides, the gap in r²SCAN with a U missed measured ones by 0.5 eV on average, and was about as often too wide as too narrow.", "r²SCAN+U can choose the wrong magnetic order, or give one to a crystal that really has none.", "With a U, an order of the d orbitals can distort a crystal far more than it really does."], "caution": "Some of these results are doubtful; see the notes after them.", "values": {"conductivity_W_per_m_K": null}, "structure": {"cell": {"a": 5.073, "b": 5.089, "c": 5.433, "alpha": 116.62, "beta": 90.93, "gamma": 119.75}, "sites": [["Fe", "1a", 0, 0, 0], ["Fe", "1a", 0.2185, 0.433, 0.6345], ["Fe", "1a", 0.7194, 0.4384, 0.1285], ["Ti", "1a", 0.5087, 0.0146, 0.5096], ["O", "1a", 0.1246, 0.5553, 0.3323], ["O", "1a", 0.3282, 0.2333, 0.8158], ["O", "1a", 0.4211, 0.215, 0.3218], ["O", "1a", 0.5992, 0.9127, 0.8181], ["O", "1a", 0.7941, 0.9155, 0.3329], ["O", "1a", 0.9122, 0.4987, 0.8107]], "relaxed_in": "r²SCAN+U (U = 2.5 eV on Fe and 1.4 eV on Ti)", "starting_structure": "a calculated one from the Materials Project"}, "ground_state": {"method": "r²SCAN+U", "program": "dft", "energy_above_hull_meV_per_atom": 20, "magnetic_order": "ferrimagnetic"}, "notes_on_the_results": {"notes": ["Those differ slightly, which adds to the error of any difference between the runs, and can by itself fail a check.", "The conductivity isn't settled, since the fitted force constants miss the cubic forces by 33.8%, where the limit is 25%. That is a failure of the fit, which in a magnet or a metal can come of the electrons changing their state as the atoms move.", "The solution itself came to 3.52 W/(m K), as a mean over directions. That and the figures below may be far off, and count as no values. The force constants were fitted to the forces in 292 randomly displaced supercells, with Born charges found by perturbation theory with PBEsol+U, on the crystal as relaxed in that, with a U of 3.5 eV on Fe.", "By direction, the solution came to 3.91 W/(m K) along a, 3.58 along b and 3.39 along c, and its principal values are 3.16, 3.37 and 4.01. The lowest lies 27° from the normal to a and b.", "The heat capacity is 3.73 MJ/(m³ K). In displacements as large as classical thermal motion's, the cubic forces are 24% of the harmonic ones. The strongest bonds set that figure, which says little of a loosely held atom. Over all the modes, most of which carry little heat, the phonons' widths are on average 6.2% of their frequencies. Four-phonon collisions make 11% of the scattering of those that carry the heat.", "Half of the heat is carried by phonons below 77 cm⁻¹, and nine tenths below 214, in a spectrum that reaches 700. Half is carried by free paths of over 15 nm, in modes that hold 0.47% of the heat capacity. Half is carried by phonons that are faster than 3.8 km/s, and half by those that live longer than 3.3 ps. These medians follow whichever modes still carry the heat, so more scattering can raise them.", "By frequency, in steps of 50 cm⁻¹ from zero, the shares of the heat are 17, 46, 17, 7, 6 and 2%, with 5% above 300. By branch, counted from the lowest at each wavevector, the first 6 carry 19, 32, 30, 1, 2 and 3%, and the other 24 together 13%.", "These are the 8 modes with the largest shares of the heat on this mesh of 1,089 wavevectors, each with its number of equivalent wavevectors, its frequency, speed and lifetime, and their joint share: branch 3 at q = (1/11, −1/11, 0), ×2, 59 cm⁻¹, 8.1 km/s, 13 ps, 4.0%; branch 3 at q = (1/11, 0, 0), ×2, 61 cm⁻¹, 8.2 km/s, 11 ps, 3.6%; branch 3 at q = (0, 0, 1/9), ×2, 60 cm⁻¹, 7.3 km/s, 12 ps, 3.5%; branch 3 at q = (0, 1/11, −1/9), ×2, 59 cm⁻¹, 7.4 km/s, 8.3 ps, 2.4%; branch 2 at q = (0, 1/11, 0), ×2, 35 cm⁻¹, 4.3 km/s, 21 ps, 1.8%; branch 2 at q = (1/11, 0, −1/9), ×2, 39 cm⁻¹, 4.2 km/s, 21 ps, 1.8%; branch 1 at q = (1/11, −1/11, 1/9), ×2, 35 cm⁻¹, 4.2 km/s, 18 ps, 1.4%; branch 2 at q = (1/11, −1/11, 1/9), ×2, 39 cm⁻¹, 4.0 km/s, 18 ps, 1.4%. The modes nearest Γ also stand for the longer waves that the mesh misses, so their shares, and those of the lowest frequencies, depend on the mesh.", "It would be 9% higher without four-phonon scattering, the same with one isotope of each element, and the same by relaxation times. Tunnelling between modes gives 24% of it, or 0.86 W/(m K), which is left out of the shares of the heat above. Our own correction for the longest sound waves, which phono3py's mesh samples poorly, gives 12% of the conductivity. In grains of 100 nm, whose walls scatter every phonon, it is 2.94 W/(m K), or 84% as much. That includes 0.86 W/(m K) of tunnelling, which was calculated again with the walls' scattering added to the modes' widths. Of the heat in those grains, tunnelling aside, half is carried below 95 cm⁻¹ and nine tenths below 230, and the lowest three branches carry 75%. With tunnelling, the conductivity within such a grain is 3.24 W/(m K) along a, 2.99 along b and 2.85 along c. Tunnelling isn't calculated again for the mean values without four-phonon scattering and with one isotope of each element, but is held at 0.86 W/(m K).", "By the fitted force constants, the lowest optical mode at Γ is 157 cm⁻¹, with 83% of its kinetic energy on Fe (41% on Fe1 and 26% on Fe3) and 12% on Ti; and the lowest mode of the waves that double the cell, at q = (0, 0, 1/2), is 101 cm⁻¹, moving the atoms mostly along b, with 51% of its kinetic energy on Fe (26% on Fe2 and 20% on Fe3), 26% on Ti and 22% on O. A mode can be low because its atoms are heavy, so these shares needn't show which atom is held most loosely.", "At 600 K its phonons are strongly damped. Heat then also shifts their frequencies, which is left out, and can change the value by a third or more.", "A separate calculation of its harmonic spectrum, by frozen waves, found no imaginary mode at its own wavevectors.", "The remaining notes are on the crystal's structure and ground state.", "The crystal's relaxation began in space group R3 with 10 atoms in the primitive cell, and didn't keep that symmetry."]}, "run_times": {"this_property": ["Drawing of randomly displaced supercells: 3 s on 4 vCPUs (Intel Xeon).", "r²SCAN+U single point, 297 runs (spin-polarised): from 15 s (30 atoms, 18 k-points) to 3.9 min (50 atoms, 12 k-points) on 16 vCPUs (AMD EPYC), summing to 3.4 h.", "r²SCAN+U single point, 3 runs (spin-polarised): from 2.1 min (50 atoms, 12 k-points) to 20 min (50 atoms, 16 k-points) on 16 vCPUs (AMD EPYC), summing to 28 min.", "PBEsol+U single point, 4 runs (10 atoms, spin-polarised): from 9 s (48 k-points, light settings) to 26 s (100 k-points) on 4 vCPUs (AMD EPYC), summing to 65 s.", "PBEsol+U single point (10 atoms, 384 k-points, spin-polarised): 28 s on 16 vCPUs (AMD EPYC).", "PBEsol+U search for the lowest filling of the orbitals, 2 runs (10 atoms, 3×3×3 k-mesh, spin-polarised, light settings): 12 to 22 s each on 4 vCPUs (AMD EPYC).", "PBEsol+U relaxation, 2 runs (10 atoms, spin-polarised): 31 s (448 k-points, 2 steps) and 36 s (210 k-points, 8 steps) on 16 vCPUs (AMD EPYC).", "PBEsol+U single point with band energies, 3 runs (10 atoms, 448 k-points, spin-polarised): from 18 s (bands at 15 k-points) to 32 s (bands at 657 k-points) on 16 vCPUs (AMD EPYC), summing to 75 s.", "PBEsol+U DFPT permittivity and Born charges with their ground state (10 atoms, 6×6×6 k-mesh, 6×6×6 k-mesh for the field's response in a reduced basis, 640-point k-mesh for the sum of the electric susceptibility, spin-polarised): 3.5 min on 16 vCPUs (AMD EPYC).", "phono3py and FourPhonon, phonon Boltzmann transport with three-phonon scattering and randomly sampled four-phonon processes, after a fit of force constants to given forces (10 atoms, 1,089 three-phonon q-points): 27 min on 16 vCPUs (AMD EPYC).", "Together these used 71 vCPU-hours."]}}